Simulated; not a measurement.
{"formula": "Ag4Mn3Te8", "space_group": "R-3m", "property": "relaxed structure and formation energy", "method": {"name": "r²SCAN+rVV10", "program": "dft"}, "notes": ["A learned potential took the relaxation's first steps, and DFT finished it. No distortion of lower symmetry was looked for, except any that an order of spins or orbitals brings, so the crystal may be unstable against one.", "The values with spin–orbit coupling rest on a further run, with no atom moved and the spins started along c. All the others leave it out.", "The hull is built from a list of measured and predicted phases of these elements, in the same method. Most of those were relaxed by a learned potential and then loosely by DFT, which in a few left the potential's cell as it was.", "In our tests the cohesive energies of 22 transition metals missed by 0.4 eV per atom on average, and a compound carries its elements' errors in proportion.", "The states at the Fermi level are averaged over about 0.1 eV.", "A label such as Ag1 counts that element's sites, in the structure's order.", "The formation energy is relative to fcc Ag, antiferromagnetic δ-Mn (lower in r²SCAN+rVV10 than its usual form) and trigonal Te.", "Our list of phases has no other structure of this formula, so none was compared.", "r²SCAN+rVV10 can give a metal moments that are too large, or that the real one lacks, and can choose the wrong order."], "values": {"formation_energy_eV_per_atom": -0.233, "energy_above_hull_meV_per_atom": 45, "cohesive_energy_eV_per_atom": 3.11, "band_gap_eV": 0.0, "states_at_fermi_level_per_eV_per_atom": 0.52, "unenhanced_sommerfeld_coefficient_mJ_per_K2_per_mol_of_atoms": 1.22, "density_g_per_cm3": 6.75, "volume_Å3_per_atom": 26.53, "magnetic_order": "ferromagnetic", "kind_of_order_is_decided_in_this_method": true, "net_moment_μB_per_formula_unit": 10.73, "formation_energy_with_spin_orbit_eV_per_atom": -0.234, "band_gap_with_spin_orbit_eV": 0.0, "states_at_fermi_level_with_spin_orbit_per_eV_per_atom": 0.47, "dimensions_of_bonding": 3, "is_polar": false, "nearest_neighbours_Å": {"Ag–Te": 2.68, "Mn–Te": 2.77, "Ag–Ag": 2.83}, "neighbours": {"Ag1": "6 Te at 2.88 Å [AgTe₆ octahedron, angles 82 to 98°]", "Ag2": "2 Ag at 2.83 Å and 6 Te at 2.98 Å [AgTe₆ octahedron, angles 86 to 94°]", "Ag3": "4 Te (1 at 2.68 and 3 at 2.80 Å) and 1 Ag at 2.83 Å [AgTe₄ tetrahedron, angles 102 to 116°]", "Mn": "6 Te at 2.77 Å [MnTe₆ octahedron, angles 85 to 95°]", "Te1": "1 Ag at 2.68 Å and 3 Mn at 2.77 Å", "Te2": "2 Mn at 2.77 Å and 3 Ag (1 at 2.80, 1 at 2.88 and 1 at 2.98 Å)"}, "lowest_mixture_of_other_formulas": [{"formula": "MnTe2", "space_group": "P-3m1", "share_of_atoms": 0.6, "formation_energy_eV_per_atom": -0.41, "structure_is_by_analogy": true}, {"formula": "Ag2Te", "space_group": "P2_1/c", "share_of_atoms": 0.4, "formation_energy_eV_per_atom": -0.081, "structure_is_from": "the Materials Project"}], "energy_above_that_mixture_meV_per_atom": 45}, "structure": {"cell": {"a": 8.108, "c": 20.969}, "sites": [["Ag", "3a", 0, 0, 0], ["Ag", "3b", 0, 0, 0.5], ["Ag", "6c", 0, 0, 0.3648], ["Mn", "9d", 0.5, 0, 0.5], ["Te", "6c", 0, 0, 0.2371], ["Te", "18h", 0.1545, 0.8455, 0.0902]], "relaxed_in": "r²SCAN+rVV10", "before_relaxation": {"source": "a calculated one from the Alexandria database", "space_group": "R-3m", "cell": {"a": 8.128, "c": 21.254}, "sites": [["Ag", "3a", 0, 0, 0], ["Ag", "3b", 0, 0, 0.5], ["Ag", "6c", 0, 0, 0.3647], ["Mn", "9d", 0.5, 0, 0.5], ["Te", "6c", 0, 0, 0.2363], ["Te", "18h", 0.1525, 0.8475, 0.093]]}}, "notes_on_the_results": {"notes": ["Through its 6 Te, Ag1 shares edges with 6 Mn, and corners with 12 Ag (Ag–Te–Ag 113 to 171°). Through its 6 Te, Ag2 shares faces with 2 Ag, edges with 6 Mn, and corners with 6 Ag (Ag–Te–Ag 171°). Through its 4 Te, Ag3 shares a face with 1 Ag, and corners with 3 Ag (Ag–Te–Ag 113°) and 9 Mn. Through its 6 Te, Mn shares edges with 4 Ag and 4 Mn, and corners with 6 Ag.", "The MnTe₂ in the mixture lies 5 meV per atom below a measured form, which is in space group Pa-3 (COD 1011352)."], "on_the_method": {"known_error": "On compounds with a large volume per atom in our tests, it missed measured formation enthalpies by 0.06 eV per atom and volumes by 1.7% on average. Its competing phases and elements may have used any of our builds. Put on one zero, their energies agreed within 0.13 meV per atom in nine of ten, but about one magnetic run in fifty ended in another state."}}, "run_times": {"relaxation_and_ground_state": ["The learned potential PET-OMat, first guess at the structure, which DFT may not use (15 atoms): 10 s on 4 vCPUs (AMD EPYC).", "r²SCAN+rVV10 single point (15 atoms, 3×3×3 k-mesh, spin-polarised): 22 s on 4 vCPUs (Intel Xeon).", "r²SCAN+rVV10 single point, 12 runs (spin-polarised): from 10 s (15 atoms, 108 k-points, light settings) to 86 s (30 atoms, 64 k-points, light settings) on 16 vCPUs, summing to 6.7 min.", "r²SCAN+rVV10 relaxation, 3 runs (15 atoms, spin-polarised): from 26 s (100 k-points, 5 steps) to 68 s (100 k-points, 6 steps) on 16 vCPUs (Intel Xeon), summing to 2.4 min.", "r²SCAN+rVV10 single point with band energies (15 atoms, 6×6×6 k-mesh, bands at 65 k-points, spin-polarised): 56 s on 16 vCPUs (Intel Xeon).", "r²SCAN+rVV10 single point with density of states (15 atoms, 4×4×4 k-mesh, 8×8×8 k-mesh for the density of states, spin-polarised): 35 s on 16 vCPUs (Intel Xeon).", "r²SCAN+rVV10+SOC single point with density of states (15 atoms, 4×4×4 k-mesh, 8×8×8 k-mesh for the density of states): 1.8 min on 16 vCPUs (Intel Xeon).", "Together these used 3.3 vCPU-hours."]}}